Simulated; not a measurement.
{"guest": "Al", "face": "Mo(110)", "about": "Al in place of Mo, from the face inwards. That bears on whether it gathers at the face of a growing film of Mo, or is buried in it. The face was cut from the crystal with a = 3.15 Å.", "method": "Plane-wave PAW DFT in VASP 6.6.1, with its usual datasets at 450 eV. rev-vdW-DF2 made the structures, from the proposals of the learned potential PET-MAD. RPBE, BEEF-vdW and r²SCAN+rVV10 are single points on those, with all lengths scaled to each one's own lattice. The face is an ideal one, in a small cell with no other defect, and energies are electronic unless they say otherwise. The slab is Mo48, 11.1 Å thick with its lowest 16 atoms held, in a cell of 0.56 nm² by 24.6 Å. Its k-mesh is 3×3 for structures and 5×5 for energies, which are extrapolated from a Gaussian smearing of 0.2 eV, and have a dipole correction. The slab's runs have no spin, and each state was tested for a magnet from one start in rev-vdW-DF2. Against rev-vdW-DF2's, lengths are +0.9% in RPBE, +0.6% in BEEF-vdW, +0.0% in r²SCAN+rVV10. The guest is counted from solid Al, and the atom that it replaces from solid Mo.", "search": "One Mo atom was replaced in each of 3 of its planes. At each site, PET-MAD relaxed 32 starts up to 1.5 Å off the site, and DFT the lowest one or two that stayed within 2.4 Å of it and left the other atoms on theirs. Any structure in which whole planes of the film had slid was set aside, even if lower, since these values are for the unfaulted film. The guest may be lower between the atoms, on top of the face, or where a neighbour has filled the site, none of which is sought here, and nor is any barrier.", "known_errors": ["Our check against measurements, mostly quoted ones, had only lone atoms in pure metals, with no halogen and only two on a lattice site. It added the interstitials' zero-point energies. For the deepest H's energy against the enthalpy of solution in the bulk, in 14 cases (H), rev-vdW-DF2 was off by a mean 0.11 eV (24% of their mean size), and by 21% in the changes between them, which met our mark. The first figure is 42% in RPBE, 52% in BEEF-vdW and 23% in r²SCAN+rVV10. For the face's state against the deepest, beside the enthalpy of segregation, in 15 cases (C, S, Si and H), rev-vdW-DF2 was off by a mean 0.29 eV (23% of their mean size), and by 56% in the changes between them, which missed our mark. The first figure is 25% in RPBE, 25% in BEEF-vdW and 30% in r²SCAN+rVV10. Those on a lattice site were off by 0.70 eV (50%) and 0.75 eV (79%), against measurements that we had marked beforehand as weak.", "In random samples, the differences between a case's states and tops moved by a mean 0.01 eV (1% of their mean size) and at most 0.10 eV, in 174 cases, with two more k-points each way in rev-vdW-DF2. Lone atoms' formation energies then moved by a mean 0.01 eV (1% of their mean size) and at most 0.14 eV, in 171 cases. The Bader charges' grid wasn't tested.", "Our DFT code, a second code with its own datasets, differed on the energies between states and tops by a mean 0.02 eV (1% of their mean size) and at most 0.14 eV, in 122 cases, and in r²SCAN+rVV10 by a mean 0.02 eV (1% of their mean size) and at most 0.15 eV, in 122 cases. It didn't repeat the formation energies.", "On lattice sites, a larger slab moved those differences in rev-vdW-DF2 by a mean 0.11 eV (13% of their mean size) and at most 0.53 eV, in 18 cases, and the formation energies by a mean 0.09 eV (5% of their mean size) and at most 0.59 eV, in 20 cases.", "Between the atoms, a larger slab moved those differences in rev-vdW-DF2 by a mean 0.08 eV (4% of their mean size) and at most 0.37 eV, in 9 cases, and the formation energies by a mean 0.05 eV (4% of their mean size) and at most 0.20 eV, in 9 cases.", "With three times the starts, on the same potential, 1 of 119 states and 1 of 15 tops were new or over 0.05 eV lower."], "sites": [{"site_under_the_outermost_atoms_Å": 0.0, "the_guest_lies": "in the site", "formation_energy_eV": {"rev-vdW-DF2": -1.32, "RPBE": -1.24, "BEEF-vdW": -1.28, "r²SCAN+rVV10": -1.41, "range": "0.17 eV, 13% of their mean size", "signs": "agree"}, "energy_over_that_at_4.4_Å_eV": {"rev-vdW-DF2": -0.78, "RPBE": -0.67, "BEEF-vdW": -0.69, "r²SCAN+rVV10": -0.78, "range": "0.11 eV, 15% of their mean size", "signs": "agree"}, "in_rev-vdW-DF2": {"move_off_the_site_Å": 0.18, "height_over_the_clean_face's_outermost_atoms_Å": 0.18, "nearest_neighbours_Å": {"Mo": [2.8, 2.8, 2.8, 2.8, 2.82, 2.82, 3.09, 3.09, 3.17, 3.17]}, "bader_charge_e": 0.51, "largest_move_of_a_film_atom_Å": 0.08, "it_and_its_neighbours_Å": "Al 0.00 0.00 0.18; Mo 2.62 0.96 -0.03; Mo 0.03 2.79 -0.03; Mo -0.03 -2.79 -0.03; Mo -2.62 -0.96 -0.03; Mo -1.30 0.92 -2.16; Mo 1.30 -0.92 -2.16; Mo 2.52 -1.78 0.02; Mo -2.52 1.78 0.02; Mo -1.27 -1.79 -2.11; Mo 1.27 1.79 -2.11"}}, {"site_under_the_outermost_atoms_Å": 2.1, "the_guest_lies": "in the site", "formation_energy_eV": {"rev-vdW-DF2": -0.41, "RPBE": -0.43, "BEEF-vdW": -0.46, "r²SCAN+rVV10": -0.49, "range": "0.08 eV, 18% of their mean size", "signs": "agree"}, "energy_over_that_at_4.4_Å_eV": {"rev-vdW-DF2": 0.14, "RPBE": 0.14, "BEEF-vdW": 0.13, "r²SCAN+rVV10": 0.14, "range": "0.01 eV, 7% of their mean size", "signs": "agree"}, "in_rev-vdW-DF2": {"move_off_the_site_Å": 0.02, "height_over_the_clean_face's_outermost_atoms_Å": -2.14, "nearest_neighbours_Å": {"Mo": [2.73, 2.73, 2.76, 2.76, 2.76, 2.76, 2.76, 2.76, 3.0, 3.01, 3.12, 3.12, 3.13, 3.13]}, "bader_charge_e": 1.1, "largest_move_of_a_film_atom_Å": 0.09, "it_and_its_neighbours_Å": "Al 0.00 0.00 -2.14; Mo -1.35 0.95 0.03; Mo 1.35 -0.95 0.03; Mo -1.30 0.92 -4.39; Mo 1.30 -0.92 -4.39; Mo 0.01 2.76 -2.14; Mo -2.60 -0.93 -2.13; Mo 2.60 0.93 -2.14; Mo -0.01 -2.76 -2.13; Mo 1.26 1.79 -0.08; Mo -1.26 -1.79 -0.08; Mo -1.28 -1.80 -4.35; Mo 1.28 1.80 -4.35; Mo -2.55 1.80 -2.13; Mo 2.55 -1.81 -2.13"}}, {"site_under_the_outermost_atoms_Å": 4.4, "the_guest_lies": "in the site", "formation_energy_eV": {"rev-vdW-DF2": -0.55, "RPBE": -0.57, "BEEF-vdW": -0.59, "r²SCAN+rVV10": -0.63, "range": "0.08 eV, 14% of their mean size", "signs": "agree"}, "in_rev-vdW-DF2": {"move_off_the_site_Å": 0.03, "height_over_the_clean_face's_outermost_atoms_Å": -4.4, "nearest_neighbours_Å": {"Mo": [2.74, 2.74, 2.76, 2.76, 2.76, 2.76, 2.78, 2.78, 3.09, 3.09, 3.13, 3.13, 3.13, 3.13]}, "bader_charge_e": 0.96, "largest_move_of_a_film_atom_Å": 0.05, "it_and_its_neighbours_Å": "Al 0.00 0.00 -4.40; Mo 1.31 -0.92 -6.63; Mo -1.31 0.92 -6.63; Mo 2.60 0.93 -4.38; Mo 0.01 2.76 -4.38; Mo -0.01 -2.76 -4.38; Mo -2.60 -0.93 -4.38; Mo 1.30 -0.92 -2.12; Mo -1.30 0.92 -2.12; Mo 1.27 1.80 -6.57; Mo -1.27 -1.80 -6.57; Mo 2.55 -1.80 -4.37; Mo -2.55 1.80 -4.37; Mo 1.27 1.80 -2.18; Mo -1.27 -1.80 -2.18"}}], "run_times": ["rev-vdW-DF2 single points on a crystal at several volumes in VASP, 2 runs (1 atoms): 353 to 364 s each on 16 vCPUs (AMD EPYC).", "RPBE single points on a crystal at several volumes in VASP, 2 runs (1 atoms): 19 to 25 s each on 16 vCPUs (AMD EPYC).", "BEEF-vdW single points on a crystal at several volumes in VASP, 2 runs (1 atoms): 347 to 420 s each on 16 vCPUs (AMD EPYC).", "r²SCAN+rVV10 single points on a crystal at several volumes in VASP, 2 runs (1 atoms): 94 to 100 s each on 16 vCPUs (AMD EPYC).", "a search with the learned potential PET-MAD, 4 runs (48 atoms): 31 to 42 s each on 16 vCPUs (AMD EPYC, Intel Xeon).", "rev-vdW-DF2 relaxation of a slab in VASP, with the learned potential PET-MAD choosing the steps, 5 runs (48 atoms): 763 to 1,113 s each on 16 vCPUs (AMD EPYC).", "rev-vdW-DF2 single point on a slab in VASP, with Bader's charges by critic2, 4 runs (48 atoms): 777 to 1,101 s each on 16 vCPUs (AMD EPYC).", "RPBE, BEEF-vdW and r²SCAN+rVV10 single points on a slab in VASP, 4 runs (48 atoms): 2,705 to 4,938 s each on 16 vCPUs (AMD EPYC).", "rev-vdW-DF2 test for spin in VASP, 4 runs (48 atoms): 1,374 to 2,239 s each on 16 vCPUs (AMD EPYC, Intel Xeon)."]}